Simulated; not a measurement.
{"formula": "ScInSn", "space_group": "Cmcm", "property": "Mössbauer parameters", "of": {"nucleus": "119Sn"}, "method": {"name": "r²SCAN", "program": "dft", "known_error": "In our tests its isomer shifts missed 27 measured ones by 0.12 mm/s on average, and its splittings were typically a quarter off, and too large for tin(II)."}, "notes": ["The parameters are for atoms at rest. Velocities are for the γ ray of 23.87 keV. The splitting has the sign of eQVzz, for the excited level's tabulated quadrupole moment Q of −132 mb (Stone, IAEA, INDC(NDS)-0833, 2021).", "The isomer shift is against CaSnO₃ or SnO₂, from the density at the nucleus by a straight line that is fitted to the measured shifts of 27 sites. How well it ranks similar crystals hasn't been tested.", "Spin–orbit coupling is left out, which can move the gradients at and beside In and Sn. In our tests it moved some heavy elements' by next to nothing, and Bi's in Bi₂Se₃ by over half."], "structure": {"cell": {"a": 4.268, "b": 15.475, "c": 4.214}, "sites": [["Sc", "4c", 0, 0.089, 0.25], ["In", "4c", 0, 0.7449, 0.25], ["Sn", "4c", 0, 0.4284, 0.25]], "relaxed_in": "r²SCAN", "starting_structure": "a calculated one from the Alexandria database"}, "values": {"sites": {"Sn": {"isomer_shift_mm_per_s": 2.07, "quadrupole_splitting_mm_per_s": -1.67, "Vzz_1e21_V_per_m2": 19.0, "asymmetry": 0.62, "Vzz_axis": "along b"}}}, "ground_state": {"method": "r²SCAN", "program": "dft", "energy_above_hull_meV_per_atom": 11, "magnetic_order": "none"}, "notes_on_the_results": {"notes": ["By Löwdin's projections, Sn's valence shell holds 1.43 s and 2.92 p electrons, of which the p orbital along the axis of Vzz holds 0.80 electrons, and the two across it 1.06 each on average. These counts move charge from anions to cations, so they compare only between sites with like neighbours, and to about 0.03 electron. In our tests such counts followed large changes of a gradient, but not always those of about 10%. In a few test crystals an s electron was worth about +3.6 mm/s of shift, and a p electron −0.4."]}, "run_times": {"this_property": ["r²SCAN single point with electric field gradients (6 atoms, 2,880 k-points): 17 s on 16 vCPUs (AMD EPYC).", "r²SCAN single point with electric field gradients (6 atoms, 1,350 k-points): 29 s on 4 vCPUs (AMD EPYC).", "r²SCAN single point (6 atoms, 672 k-points): 23 s on 4 vCPUs (AMD EPYC).", "Together these used 8.0 vCPU-minutes."]}}